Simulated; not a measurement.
{"formula": "Ra2YbNbO6", "space_group": "Fm-3m", "property": "band gap", "method": {"name": "HSE06, without phonons or spin–orbit coupling", "program": "dft", "known_error": "We have no test on such magnets, and in our tests on 44 magnetic insulators of 3d metals HSE06 missed the measured gap by 0.7 eV on average."}, "notes": ["The least direct gap is taken within one spin.", "Spin–orbit coupling, which is left out, splits a partly filled f shell, and may change this gap markedly.", "The remaining notes are on the crystal's structure and ground state.", "Nearly all the compounds of Ra from which the hull is built are copies of like elements' compounds, so a missing competing phase is likelier than usual.", "r²SCAN binds trivalent Yb too weakly, by about 0.6 eV for each Yb atom beyond its usual error, and divalent YbCl₂ by 0.4, in our tests against measurement. It also puts Yb's filled 4f levels too high, which narrows the gap of a compound of divalent Yb or closes it.", "r²SCAN can choose the wrong magnetic order, or give one to a crystal that really has none."], "caution": "The crystal's structure or ground state is in some doubt; see the notes after the results.", "values": {"band_gap_eV": 4.52, "gap_type": "between opposite spins", "valence_top_at": "Γ", "conduction_bottom_at": "X", "least_direct_gap_eV": 4.54, "least_direct_gap_at": "X", "band_gap_with_spin_orbit_eV": null}, "structure": {"cell": {"a": 8.485}, "sites": [["Ra", "8c", 0.25, 0.25, 0.25], ["Yb", "4a", 0, 0, 0], ["Nb", "4b", 0.5, 0.5, 0.5], ["O", "24e", 0.2632, 0, 0]], "relaxed_in": "r²SCAN", "starting_structure": "a guess, made by putting other elements into another crystal's structure, with its cell estimated from like compounds, by learned potentials and a fit to DFT's volumes"}, "ground_state": {"method": "r²SCAN", "program": "dft", "energy_above_hull_meV_per_atom": 0, "band_gap_eV": 0.82, "band_gap_with_spin_orbit_eV": 0.65, "magnetic_order": "ferromagnetic", "kind_of_order_is_decided_in_this_method": false}, "notes_on_the_results": {"notes": ["The valence top is in the minority spin, and the conduction bottom in the other.", "HSE06 was started in more than one way, since it can stay in whichever state of an open shell it begins with.", "The run that is given began from a filling of the orbitals that a search in PBEsol+U had found, with a U on the d or f orbitals in its semilocal first stage alone.", "It ends 172 meV per atom below the state that HSE06 reaches from r²SCAN's moments alone, on the same structure.", "HSE06 with spin–orbit coupling isn't set up here for magnets. The change that the coupling makes in r²SCAN would leave a gap of 4.35 eV, but what it does to this partly filled shell there needn't hold in HSE06.", "The remaining notes are on the crystal's structure and ground state.", "The magnetic order is undecided, since the lowest states are too close to rank with confidence."]}, "run_times": {"this_property": ["HSE06 single point with band energies, 2 runs (10 atoms, 4×4×4 k-mesh, bands at 2 k-points, spin-polarised): 3.0 to 4.7 min each on 16 vCPUs (Intel Xeon).", "PBEsol+U single point, 2 runs (10 atoms, 16 k-points, spin-polarised): 8 to 15 s each on 4 vCPUs (Intel Xeon).", "PBEsol+U single point (10 atoms, 16 k-points, spin-polarised): 2 s on 16 vCPUs (AMD EPYC).", "HSE06 single point (10 atoms, 4×4×4 k-mesh, spin-polarised): 96 s on 16 vCPUs (AMD EPYC).", "PBEsol+U search for the lowest filling of the orbitals (10 atoms, 16 k-points, spin-polarised, light settings): 31 s on 4 vCPUs (Intel Xeon).", "Together these used 2.6 vCPU-hours."]}}